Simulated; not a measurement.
{"formula": "MnPdGe", "space_group": "P-62m", "property": "core-level shift in X-ray photoemission", "of": {"line": "Ge 3d", "reference": "germanium, in space group 227"}, "method": {"name": "r²SCAN without spin–orbit coupling, with a core electron lifted to the Fermi level on one atom in a supercell of 81 atoms, and the valence electrons relaxed (ΔSCF). Our own script subtracts the reference crystal's result", "program": "VASP 6.6.1, with our DFT code and pydefect 0.10.1 for a charged supercell's images", "known_error": "Our only tests on magnets were ten lines of Fe, Co, Ni, NiO, Co₃Sn₂S₂, CuBi₂O₄ and VN (to which r²SCAN gives moments), of which divalent Cu's lay 1.5 eV below the measured one, and the others from 0.7 below to 0.4 above, while in ionic oxides without moments most lines were about 1 eV too high."}, "notes": ["The reference is counted from its valence band's top, so the shift is higher than it would be from its Fermi level, by up to its gap. The reference's hole is corrected for its periodic images, and that is subtracted with it.", "The sites of Ge are numbered as the structure lists them, and a value without a site is the mean over its atoms.", "A positive shift is a higher binding energy than the reference's. The initial-state part is from the level's depth in the ground state, and the screening part is positive where the hole is screened less well than in the reference. Satellites, vibrations and surfaces are left out.", "The level's depth is from the crystal's own cell, and the screening part from two runs of the supercell with the same settings, with the hole and without. There the hole's atom is a species of its own, and the others may have softer PAW files.", "The reference was calculated at its measured structure.", "The remaining notes are on the crystal's structure and ground state.", "r²SCAN can give a metal moments that are too large, or that the real one lacks, and can choose the wrong order.", "r²SCAN's large moments on Mn made several metals' volumes over 5% too large in our tests."], "values": {"binding_energy_from_the_fermi_level_eV": 28.88, "binding_energy_shift_eV": -0.48, "initial_state_part_eV": -0.1, "screening_part_eV": -0.38, "binding_energy_from_the_fermi_level_by_site_eV": {"Ge1": 29.06, "Ge2": 28.8}, "binding_energy_shift_by_site_eV": {"Ge1": -0.3, "Ge2": -0.56}, "initial_state_part_by_site_eV": {"Ge1": 0.12, "Ge2": -0.21}, "screening_part_by_site_eV": {"Ge1": -0.42, "Ge2": -0.36}, "counted_from": "the Fermi level", "reference_counted_from": "the valence band's top"}, "structure": {"cell": {"a": 6.617, "c": 3.653}, "sites": [["Mn", "3f", 0.4112, 0, 0], ["Pd", "3g", 0.7396, 0, 0.5], ["Ge", "1a", 0, 0, 0], ["Ge", "2d", "1/3", "2/3", 0.5]], "relaxed_in": "r²SCAN", "starting_structure": "a measured one from the Crystallography Open Database"}, "ground_state": {"method": "r²SCAN", "program": "our DFT code", "energy_above_hull_meV_per_atom": 0, "magnetic_order": "ferromagnetic"}, "notes_on_the_results": {"notes": ["The spins were started in the crystal's ferromagnetic order. The reference, germanium, is calculated with no moments allowed, so any shift includes what the moments themselves do."]}, "run_times": {"this_property": ["Our DFT code, r²SCAN DFPT permittivity and Born charges with their ground state (2 atoms, 9×9×9 k-mesh, further k-points of its own for the field's response): 6 s on 4 vCPUs (AMD EPYC).", "pydefect, image-charge correction: 3 s on 4 vCPUs (AMD EPYC).", "Its runs, timed or not, include those on its reference."]}}